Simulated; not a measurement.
{"formula": "PbNb(PO4)2", "space_group": "C2/m", "property": "band gap", "method": {"name": "HSE06, without phonons or spin–orbit coupling", "program": "dft", "known_error": "In our one test on a magnet of a 4d or 5d metal HSE06's gap was about 2 eV wider than the measured one, and in 44 magnetic insulators of 3d metals it missed by 0.7 eV on average."}, "notes": ["Whether the gap is direct is judged in the zone of the magnetic cell, which is twice as large as the crystal's primitive cell and folds its bands.", "Spin–orbit coupling, which is left out, may narrow this gap.", "In our tests on 186 insulators with lead, it took 0.3 eV off the gap in the median, and up to 1.4.", "An atomic sphere holds only a third to three quarters of a 4d or 5d ion's spin.", "The remaining notes are on the crystal's structure and ground state.", "r²SCAN can choose the wrong magnetic order, or give one to a crystal that really has none."], "structure": {"cell": {"a": 8.277, "b": 5.295, "c": 7.622, "beta": 93.65}, "sites": [["Pb", "2a", 0, 0, 0], ["Nb", "2c", 0, 0, 0.5], ["P", "4i", 0.3634, 0, 0.7265], ["O", "4i", 0.2301, 0, 0.5735], ["O", "4i", 0.299, 0, 0.9067], ["O", "8j", 0.034, 0.2594, 0.2983]], "relaxed_in": "r²SCAN", "starting_structure": "a calculated one from the Alexandria database"}, "values": {"band_gap_eV": 2.27, "gap_type": "indirect", "least_direct_gap_eV": 2.32, "band_gap_with_spin_orbit_eV": null, "sizes_of_the_largest_moments_within_atomic_spheres_μB": {"Nb": 0.47}}, "ground_state": {"method": "r²SCAN", "program": "dft", "energy_above_hull_meV_per_atom": 36, "band_gap_eV": 0.92, "band_gap_with_spin_orbit_eV": 0.92, "magnetic_order": "antiferromagnetic"}, "notes_on_the_results": {"notes": ["HSE06 with spin–orbit coupling isn't set up here for magnets. The change that the coupling makes in r²SCAN would leave a gap of 2.27 eV, but what it does to this partly filled shell there needn't hold in HSE06."]}, "run_times": {"this_property": ["HSE06 single point with band energies (24 atoms, 32 k-points, bands at 1 k-point, spin-polarised): 86 s on 16 vCPUs (Intel Xeon)."]}}